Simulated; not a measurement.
{"formula": "Mo3Zn2N", "space_group": "P4_132", "property": "phonon spectrum", "method": {"name": "harmonic phonons by finite displacements in r²SCAN", "program": "The DFT code for the forces and phonopy 4.13 for the interpolation, with our own scripts for the force constants and sums", "known_error": "In our tests on crystals that r²SCAN makes metals without moments, the entropy at 298 K was typically 2% from the measured one and at worst 13% too low (13 crystals), the highest optical frequency at Γ, without any longitudinal shift, typically 4% and at worst 14% (14), and the zone's boundary wasn't tested."}, "notes": ["The force constants are from frozen waves at 4 distinct wavevectors, on a superlattice that is at least 13 Å across.", "The electrons are smeared by 0.15 eV, which weakens any anomaly that comes from the Fermi surface.", "The sums over the modes are given whether or not the crystal survives to each temperature, and leave out anharmonicity, thermal expansion and the electrons' part.", "The k-points can move a metal's low modes far: in our tests a denser mesh raised one by half in one metal, and made a large imaginary one real in another.", "An instability that the Fermi surface causes between the calculated wavevectors could be missed, as could a weak one to a uniform strain.", "The Debye temperature is that of a Debye spectrum with the same mean frequency, and can lie far from the usual one, which rests on the sound waves.", "The dispersion's lines are in the reciprocal axes of the conventional cell, and run from Γ up to the wave that doubles the primitive cell. A point with * is interpolated, which is least sure for the lowest branches, and can make a real mode imaginary."], "values": {"has_imaginary_modes": false, "highest_frequency_cm-1": 597, "optical_frequencies_at_gamma_cm-1": [67, 67, 67, 112, 112, 112, 116, 116, 122, 122, 122, 128, 141, 141, 146, 146, 146, 149, 156, 156, 156, 159, 159, 159, 168, 168, 169, 169, 169, 175, 185, 185, 185, 186, 189, 189, 200, 200, 200, 207, 207, 207, 211, 211, 211, 233, 233, 233, 236, 236, 236, 237, 237, 248, 251, 251, 251, 504, 504, 504, 550, 550, 559, 559, 559, 582, 582, 582, 585], "frequencies_at_zone_boundary_cm-1": {"M": [72, 72, 93, 93, 93, 93, 106, 106, 110, 110, 122, 122, 125, 125, 131, 131, 136, 136, 149, 149, 153, 153, 158, 158, 159, 159, 161, 161, 170, 170, 170, 170, 181, 181, 186, 186, 192, 192, 196, 196, 202, 202, 204, 204, 216, 216, 223, 223, 226, 226, 227, 227, 230, 230, 233, 233, 237, 237, 248, 248, 499, 499, 520, 520, 555, 555, 558, 558, 586, 586, 594, 594], "X": [76, 76, 80, 80, 88, 88, 89, 89, 123, 123, 127, 127, 129, 129, 134, 134, 140, 140, 143, 143, 149, 149, 151, 151, 154, 154, 166, 166, 167, 167, 175, 175, 176, 176, 184, 184, 189, 189, 194, 194, 194, 194, 206, 206, 215, 215, 216, 216, 222, 222, 230, 230, 236, 236, 236, 236, 238, 238, 261, 261, 514, 514, 514, 514, 536, 536, 567, 567, 586, 586, 597, 597], "R": [105, 105, 105, 105, 111, 111, 111, 111, 113, 113, 113, 113, 126, 126, 126, 126, 136, 136, 136, 136, 150, 150, 150, 150, 161, 161, 161, 161, 168, 168, 168, 168, 184, 184, 184, 184, 199, 199, 199, 199, 210, 210, 210, 210, 215, 215, 215, 215, 234, 234, 234, 234, 236, 236, 236, 236, 241, 241, 241, 241, 515, 515, 515, 515, 544, 544, 544, 544, 591, 591, 591, 591]}, "dispersion_cm-1": {"(ζ, 0, 0)": {"ζ = 0": [0, 0, 0, 67, 67, 67, 112, 112, 112, 116, 116, 122, 122, 122, 128, 141, 141, 146, 146, 146, 149, 156, 156, 156, 159, 159, 159, 168, 168, 169, 169, 169, 175, 185, 185, 185, 186, 189, 189, 200, 200, 200, 207, 207, 207, 211, 211, 211, 233, 233, 233, 236, 236, 236, 237, 237, 248, 251, 251, 251, 504, 504, 504, 550, 550, 559, 559, 559, 582, 582, 582, 585], "ζ = 1/4*": [41, 43, 67, 70, 82, 90, 100, 109, 111, 115, 116, 123, 123, 126, 132, 137, 144, 144, 145, 147, 149, 153, 154, 155, 157, 159, 162, 166, 168, 169, 170, 170, 175, 178, 183, 187, 188, 189, 189, 198, 200, 202, 203, 206, 211, 213, 216, 218, 224, 226, 232, 233, 235, 235, 237, 238, 238, 245, 256, 260, 504, 509, 509, 533, 542, 547, 566, 566, 580, 587, 590, 593], "ζ = 1/2": [76, 76, 80, 80, 88, 88, 89, 89, 123, 123, 127, 127, 129, 129, 134, 134, 140, 140, 143, 143, 149, 149, 151, 151, 154, 154, 166, 166, 167, 167, 175, 175, 176, 176, 184, 184, 189, 189, 194, 194, 194, 194, 206, 206, 215, 215, 216, 216, 222, 222, 230, 230, 236, 236, 236, 236, 238, 238, 261, 261, 514, 514, 514, 514, 536, 536, 567, 567, 586, 586, 597, 597]}, "(ζ, ζ, 0)": {"ζ = 0": [0, 0, 0, 67, 67, 67, 112, 112, 112, 116, 116, 122, 122, 122, 128, 141, 141, 146, 146, 146, 149, 156, 156, 156, 159, 159, 159, 168, 168, 169, 169, 169, 175, 185, 185, 185, 186, 189, 189, 200, 200, 200, 207, 207, 207, 211, 211, 211, 233, 233, 233, 236, 236, 236, 237, 237, 248, 251, 251, 251, 504, 504, 504, 550, 550, 559, 559, 559, 582, 582, 582, 585], "ζ = 1/4*": [55, 58, 66, 82, 95, 99, 104, 105, 110, 113, 118, 119, 129, 131, 133, 135, 139, 140, 142, 144, 145, 153, 154, 156, 158, 160, 164, 166, 167, 167, 169, 170, 172, 178, 184, 187, 189, 189, 191, 197, 200, 201, 205, 208, 213, 214, 217, 221, 224, 225, 229, 231, 234, 235, 236, 237, 238, 242, 248, 262, 499, 511, 516, 528, 532, 557, 558, 568, 582, 587, 591, 596], "ζ = 1/2": [72, 72, 93, 93, 93, 93, 106, 106, 110, 110, 122, 122, 125, 125, 131, 131, 136, 136, 149, 149, 153, 153, 158, 158, 159, 159, 161, 161, 170, 170, 170, 170, 181, 181, 186, 186, 192, 192, 196, 196, 202, 202, 204, 204, 216, 216, 223, 223, 226, 226, 227, 227, 230, 230, 233, 233, 237, 237, 248, 248, 499, 499, 520, 520, 555, 555, 558, 558, 586, 586, 594, 594]}, "(ζ, ζ, ζ)": {"ζ = 0": [0, 0, 0, 67, 67, 67, 112, 112, 112, 116, 116, 122, 122, 122, 128, 141, 141, 146, 146, 146, 149, 156, 156, 156, 159, 159, 159, 168, 168, 169, 169, 169, 175, 185, 185, 185, 186, 189, 189, 200, 200, 200, 207, 207, 207, 211, 211, 211, 233, 233, 233, 236, 236, 236, 237, 237, 248, 251, 251, 251, 504, 504, 504, 550, 550, 559, 559, 559, 582, 582, 582, 585], "ζ = 1/4*": [66, 68, 74, 94, 95, 100, 107, 108, 112, 115, 120, 125, 125, 126, 132, 133, 137, 140, 143, 144, 145, 151, 154, 157, 157, 158, 162, 166, 167, 168, 171, 171, 175, 179, 183, 188, 189, 190, 190, 200, 202, 202, 203, 210, 213, 214, 220, 220, 224, 226, 229, 231, 232, 235, 235, 238, 238, 239, 243, 261, 498, 511, 514, 530, 535, 551, 554, 567, 586, 587, 591, 596], "ζ = 1/2": [105, 105, 105, 105, 111, 111, 111, 111, 113, 113, 113, 113, 126, 126, 126, 126, 136, 136, 136, 136, 150, 150, 150, 150, 161, 161, 161, 161, 168, 168, 168, 168, 184, 184, 184, 184, 199, 199, 199, 199, 210, 210, 210, 210, 215, 215, 215, 215, 234, 234, 234, 234, 236, 236, 236, 236, 241, 241, 241, 241, 515, 515, 515, 515, 544, 544, 544, 544, 591, 591, 591, 591]}}, "density_of_states": {"bin_width_cm-1": 40, "percent_of_modes": [0, 3, 12, 21, 21, 24, 3, 0, 0, 0, 0, 0, 4, 5, 7]}, "mean_frequency_cm-1": 234, "mean_frequency_by_element_cm-1": {"Mo": 172, "Zn": 180, "N": 524}, "debye_temperature_of_the_mean_frequency_K": 448, "widest_gap_cm-1": 235, "branch_groups": [{"branches": 60, "range_cm-1": [0, 263], "kinetic_energy_percent": {"Mo": 59, "Zn": 40}}, {"branches": 8, "range_cm-1": [498, 568], "kinetic_energy_percent": {"N": 91}}, {"branches": 4, "range_cm-1": [579, 597], "kinetic_energy_percent": {"N": 96}}], "zero_point_energy_meV_per_atom": 43.4, "vibrational_free_energy_meV_per_atom": {"50 K": 43, "100 K": 41, "200 K": 26, "298 K": 2, "600 K": -113, "1000 K": -323}, "vibrational_entropy_J_per_K_mol_atoms": {"50 K": 1.8, "100 K": 8.0, "200 K": 19.4, "298 K": 27.7, "600 K": 44.0, "1000 K": 56.4}, "isochoric_heat_capacity_J_per_K_mol_atoms": {"50 K": 4.9, "100 K": 13.0, "200 K": 19.5, "298 K": 22.0, "600 K": 24.1, "1000 K": 24.6}, "isochoric_specific_heat_at_298_K_J_per_g_K": 0.304, "mean_on_site_force_constant_N_per_m": {"Mo": 200, "Zn": 134, "N": 237}, "rms_displacement_along_one_axis_at_298_K_Å": {"Mo": 0.065, "Zn": 0.07, "N": 0.072}, "rms_displacement_along_one_axis_at_0_K_Å": {"Mo": 0.035, "Zn": 0.04, "N": 0.052}}, "structure": {"cell": {"a": 6.771}, "sites": [["Mo", "12d", 0.125, 0.2061, 0.4561], ["Zn", "8c", 0.0699, 0.0699, 0.0699], ["N", "4a", 0.375, 0.375, 0.375]], "relaxed_in": "r²SCAN", "starting_structure": "a calculated one from the Alexandria database"}, "ground_state": {"method": "r²SCAN", "program": "dft", "energy_above_hull_meV_per_atom": 33, "magnetic_order": "none"}, "notes_on_the_results": {"notes": ["The zone's boundary is listed only where a wave doubles the cell. The softest mode there has 88% of its kinetic energy on Mo. Mo moves furthest."]}, "run_times": {"this_property": ["r²SCAN single point (24 atoms, 128 k-points): 38 s on 4 vCPUs (Intel Xeon).", "r²SCAN single point, 30 runs: from 36 s (24 atoms, 128 k-points) to 2.6 min (48 atoms, 64 k-points) on 16 vCPUs, summing to 47 min.", "phonopy, phonon spectrum and thermal properties from given force constants (24 atoms): 3 s on 4 vCPUs (AMD EPYC).", "phonopy, phonon density of states from given force constants (24 atoms): 3 s on 4 vCPUs (AMD EPYC).", "phonopy, phonon dispersion from given force constants (24 atoms): 3 s on 4 vCPUs (AMD EPYC).", "Together these used 13 vCPU-hours."]}}